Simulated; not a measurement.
{"formula": "C15H15F2N3O4S", "space_group": "P-1", "property": "electric field gradients and quadrupole couplings", "method": {"name": "r²SCAN+rVV10", "program": "dft", "known_error": "In our tests on 74 crystals, 83 quadrupole couplings of various elements lay typically 10% from the measured ones, and within 25% four times in five, though small ones can be far off."}, "notes": ["The gradients are for atoms at rest. Vzz is the tensor's principal value of largest size. A coupling is the size of eQVzz/h, for the isotope's tabulated quadrupole moment Q (Stone, IAEA, INDC(NDS)-0833, 2021). A site's number counts its element's sites in the structure's order.", "Our tests had no ²H, and no ¹⁴N in a molecule. Where water or a CH₃, NH₃ or NH₄ group turns, a measured coupling is an average, and can be far smaller.", "The remaining notes are on the crystal's structure and ground state.", "In a crystal of molecules, the gap in r²SCAN+rVV10 was typically 35 to 45% narrower than by G₀W₀ in our tests."], "caution": "Some of these results are doubtful; see the notes after them.", "values": {"sites": {"C1": {"Vzz_1e21_V_per_m2": -4.33, "asymmetry": 0.8}, "C2": {"Vzz_1e21_V_per_m2": 2.21, "asymmetry": 0.01}, "C3": {"Vzz_1e21_V_per_m2": 0.92, "asymmetry": 0.15}, "C4": {"Vzz_1e21_V_per_m2": 1.04, "asymmetry": 0.05}, "C5": {"Vzz_1e21_V_per_m2": -2.85, "asymmetry": 0.32}, "C6": {"Vzz_1e21_V_per_m2": -4.44, "asymmetry": 0.79}, "C7": {"Vzz_1e21_V_per_m2": 1.29, "asymmetry": 0.58}, "C8": {"Vzz_1e21_V_per_m2": 2.14, "asymmetry": 0.67}, "C9": {"Vzz_1e21_V_per_m2": 2.1, "asymmetry": 0.36}, "C10": {"Vzz_1e21_V_per_m2": -3.24, "asymmetry": 0.58}, "C11": {"Vzz_1e21_V_per_m2": 3.36, "asymmetry": 0.23}, "C12": {"Vzz_1e21_V_per_m2": 2.27, "asymmetry": 0.49}, "C13": {"Vzz_1e21_V_per_m2": 2.4, "asymmetry": 0.23}, "C14": {"Vzz_1e21_V_per_m2": 2.72, "asymmetry": 0.93}, "C15": {"Vzz_1e21_V_per_m2": 3.61, "asymmetry": 0.25}, "H1": {"Vzz_1e21_V_per_m2": 2.76, "asymmetry": 0.03, "isotope": "2H", "quadrupole_coupling_size_MHz": 0.191, "highest_NQR_line_MHz": 0.145}, "H2": {"Vzz_1e21_V_per_m2": 2.91, "asymmetry": 0.09, "isotope": "2H", "quadrupole_coupling_size_MHz": 0.201, "highest_NQR_line_MHz": 0.155}, "H3": {"Vzz_1e21_V_per_m2": 2.93, "asymmetry": 0.08, "isotope": "2H", "quadrupole_coupling_size_MHz": 0.202, "highest_NQR_line_MHz": 0.156}, "H4": {"Vzz_1e21_V_per_m2": 2.73, "asymmetry": 0.02, "isotope": "2H", "quadrupole_coupling_size_MHz": 0.188, "highest_NQR_line_MHz": 0.142}, "H5": {"Vzz_1e21_V_per_m2": 2.74, "asymmetry": 0.02, "isotope": "2H", "quadrupole_coupling_size_MHz": 0.189, "highest_NQR_line_MHz": 0.143}, "H6": {"Vzz_1e21_V_per_m2": 2.97, "asymmetry": 0.26, "isotope": "2H", "quadrupole_coupling_size_MHz": 0.205, "highest_NQR_line_MHz": 0.167}, "H7": {"Vzz_1e21_V_per_m2": 2.89, "asymmetry": 0.26, "isotope": "2H", "quadrupole_coupling_size_MHz": 0.199, "highest_NQR_line_MHz": 0.162}, "H8": {"Vzz_1e21_V_per_m2": 2.84, "asymmetry": 0.09, "isotope": "2H", "quadrupole_coupling_size_MHz": 0.197, "highest_NQR_line_MHz": 0.152}, "H9": {"Vzz_1e21_V_per_m2": 2.96, "asymmetry": 0.06, "isotope": "2H", "quadrupole_coupling_size_MHz": 0.204, "highest_NQR_line_MHz": 0.156}, "H10": {"Vzz_1e21_V_per_m2": 2.9, "asymmetry": 0.03, "isotope": "2H", "quadrupole_coupling_size_MHz": 0.2, "highest_NQR_line_MHz": 0.152}, "H11": {"Vzz_1e21_V_per_m2": 2.92, "asymmetry": 0.06, "isotope": "2H", "quadrupole_coupling_size_MHz": 0.202, "highest_NQR_line_MHz": 0.154}, "H12": {"Vzz_1e21_V_per_m2": 2.72, "asymmetry": 0.03, "isotope": "2H", "quadrupole_coupling_size_MHz": 0.188, "highest_NQR_line_MHz": 0.142}, "H13": {"Vzz_1e21_V_per_m2": 2.72, "asymmetry": 0.04, "isotope": "2H", "quadrupole_coupling_size_MHz": 0.188, "highest_NQR_line_MHz": 0.143}, "H14": {"Vzz_1e21_V_per_m2": 2.69, "asymmetry": 0.04, "isotope": "2H", "quadrupole_coupling_size_MHz": 0.186, "highest_NQR_line_MHz": 0.141}, "H15": {"Vzz_1e21_V_per_m2": 2.81, "asymmetry": 0.04, "isotope": "2H", "quadrupole_coupling_size_MHz": 0.194, "highest_NQR_line_MHz": 0.147}, "O1": {"Vzz_1e21_V_per_m2": 16.8, "asymmetry": 0.21, "isotope": "17O", "quadrupole_coupling_size_MHz": 10.4, "highest_NQR_line_MHz": 3.09}, "O2": {"Vzz_1e21_V_per_m2": -14.4, "asymmetry": 0.44, "isotope": "17O", "quadrupole_coupling_size_MHz": 8.88, "highest_NQR_line_MHz": 2.57}, "O3": {"Vzz_1e21_V_per_m2": -21.4, "asymmetry": 0.8, "isotope": "17O", "quadrupole_coupling_size_MHz": 13.3, "highest_NQR_line_MHz": 3.63}, "O4": {"Vzz_1e21_V_per_m2": -21.6, "asymmetry": 0.76, "isotope": "17O", "quadrupole_coupling_size_MHz": 13.4, "highest_NQR_line_MHz": 3.67}, "N1": {"Vzz_1e21_V_per_m2": -7.88, "asymmetry": 0.36, "Vzz_axis": "at 88° to the line to its nearest atom, an H", "isotope": "14N", "quadrupole_coupling_size_MHz": 3.9, "highest_NQR_line_MHz": 3.27}, "N2": {"Vzz_1e21_V_per_m2": -7.21, "asymmetry": 0.43, "Vzz_axis": "at 89° to the line to its nearest atom, an H", "isotope": "14N", "quadrupole_coupling_size_MHz": 3.57, "highest_NQR_line_MHz": 3.06}, "N3": {"Vzz_1e21_V_per_m2": -2.45, "asymmetry": 0.3, "Vzz_axis": "at 61° to its shortest bond (to O)", "isotope": "14N", "quadrupole_coupling_size_MHz": 1.21, "highest_NQR_line_MHz": 1.0}, "S": {"Vzz_1e21_V_per_m2": -20.1, "asymmetry": 0.4, "isotope": "33S", "quadrupole_coupling_size_MHz": 33.8, "highest_NQR_line_MHz": 17.3}, "F1": {"Vzz_1e21_V_per_m2": 27.6, "asymmetry": 0.2}, "F2": {"Vzz_1e21_V_per_m2": 27.5, "asymmetry": 0.17}}}, "structure": {"cell": {"a": 8.926, "b": 9.444, "c": 10.515, "alpha": 69.98, "beta": 79.38, "gamma": 69.26}, "sites": [["C", "2i", 0.0875, 0.2443, 0.4813], ["C", "2i", 0.1051, 0.8046, 0.1377], ["C", "2i", 0.1049, 0.3216, 0.3445], ["C", "2i", 0.1312, 0.0809, 0.5361], ["C", "2i", 0.1708, 0.2303, 0.255], ["C", "2i", 0.1926, 0.9967, 0.4435], ["C", "2i", 0.2145, 0.0646, 0.3054], ["C", "2i", 0.2297, 0.2514, 0.0118], ["C", "2i", 0.2834, 0.4847, 0.6545], ["C", "2i", 0.2964, 0.3453, 0.7644], ["C", "2i", 0.3307, 0.4773, 0.5243], ["C", "2i", 0.3624, 0.1966, 0.7406], ["C", "2i", 0.3883, 0.7446, 0.9889], ["C", "2i", 0.396, 0.3289, 0.5028], ["C", "2i", 0.4128, 0.1894, 0.6101], ["H", "2i", 0.022, 0.1842, 0.8516], ["H", "2i", 0.0698, 0.45, 0.3087], ["H", "2i", 0.1171, 0.023, 0.6438], ["H", "2i", 0.1202, 0.9116, 0.1439], ["H", "2i", 0.1723, 0.6983, 0.2124], ["H", "2i", 0.179, 0.4301, 0.0957], ["H", "2i", 0.2183, 0.4788, 0.8955], ["H", "2i", 0.2342, 0.5988, 0.6735], ["H", "2i", 0.2683, -0.009, 0.2398], ["H", "2i", 0.3193, 0.5841, 0.4396], ["H", "2i", 0.374, 0.089, 0.824], ["H", "2i", 0.4008, 0.8459, 0.0087], ["H", "2i", 0.4271, 0.6362, 0.0726], ["H", "2i", 0.4525, 0.7307, 0.893], ["H", "2i", 0.4637, 0.0758, 0.5909], ["O", "2i", 0.1584, 0.6341, 0.9731], ["O", "2i", 0.2452, 0.1141, 0.0208], ["O", "2i", 0.4201, 0.4446, 0.2722], ["O", "2i", 0.4843, 0.8116, 0.6494], ["N", "2i", 0.1952, 0.3114, 0.1192], ["N", "2i", 0.2448, 0.366, 0.8905], ["N", "2i", 0.447, 0.3198, 0.3676], ["S", "2i", 0.1794, 0.7872, 0.9717], ["F", "2i", 0.025, 0.3326, 0.5667], ["F", "2i", 0.2341, 0.837, 0.4906]], "relaxed_in": "r²SCAN+rVV10", "starting_structure": "a measured one from the Crystallography Open Database"}, "ground_state": {"method": "r²SCAN+rVV10", "program": "dft", "energy_above_hull_meV_per_atom": 330, "magnetic_order": "none"}, "notes_on_the_results": {"notes": ["By Löwdin's projections, N1's p orbital along the axis of Vzz holds 1.61 electrons, and the two across it 1.24 each on average; N2's p orbital along the axis of Vzz holds 1.59 electrons, and the two across it 1.24 each on average; N3's p orbital along the axis of Vzz holds 1.13 electrons, and the two across it 1.06 each on average. These counts move charge from anions to cations, so they compare only between sites with like neighbours, and to about 0.03 electron. In our tests such counts followed large changes of a gradient, but not always those of about 10%.", "Where the asymmetry is near 1, Vzz's sign and axis say little."]}, "run_times": {"this_property": ["r²SCAN+rVV10 single point with electric field gradients (80 atoms, 60 k-points): 62 s on 16 vCPUs (Intel Xeon).", "r²SCAN+rVV10 single point (80 atoms, 60 k-points): 37 s on 16 vCPUs (AMD EPYC).", "Together these used 26 vCPU-minutes."]}}